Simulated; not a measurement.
{"formula": "HfMo2O8", "space_group": "C2/c", "property": "point defect", "of": {"defect": "F on O's site", "site": ["O", "8f", 0.0931, 0.1127, 0.58]}, "method": {"name": "r²SCAN supercell at one k-point, searched from several starting structures in PBEsol, relaxed in VASP, given its energies by single points in our DFT code, corrected for its size, and set against HSE06's band edges", "program": "VASP 6.6.1 for the supercells' structures, with our DFT code for their energies, our DFT code for the band edges and the permittivity, our DFT code for the search for higher spins, and pydefect 0.10.1 for the correction", "known_error": "Twenty donors' levels were 0.15 eV from measured ones on average, but the seven deeper than 0.1 eV were 0.4 off and the worst 1.4; formation energies were 0.5 eV off for Schottky and Frenkel pairs, nearly all in halides, and a like calculation of neutral oxygen vacancies was 0.8 eV off. All those tests but the oxygen vacancies' had VASP's energies for the supercells, and not our DFT code's. For those energies the cells weren't relaxed again in our DFT code, which would usually change the energies only slightly. A capture's relaxation and emission peak are more sensitive to that."}, "notes": ["Only the nearest neighbours are listed, so longer bonds may be left out. In such a compound of Mo, HSE06's gap may be too wide as well as too narrow, and the levels' depths err with it. The edges' error also passes into the formation energies of charged states, and of those with a shallow or localised carrier.", "The remaining notes are on the crystal's structure and ground state.", "In a wide-gap oxide of Ti, V, Nb, Ta, Mo or W, the gap in r²SCAN is typically 0 to 15% below the measured edge of absorption, by our tests."], "caution": "Some of these results are doubtful; see the notes after them.", "structure": {"cell": {"a": 11.453, "b": 7.882, "c": 7.444, "beta": 122.28}, "sites": [["Hf", "4e", 0, 0.0192, 0.25], ["Mo", "8f", 0.2179, 0.278, 0.7577], ["O", "8f", 0.0931, 0.1127, 0.58], ["O", "8f", 0.1333, 0.4629, 0.6639], ["O", "8f", 0.1451, 0.2034, 0.2873], ["O", "8f", 0.1534, 0.1644, 0.9381]], "relaxed_in": "r²SCAN", "starting_structure": "a calculated one from the Materials Project"}, "values": {"host_band_gap_eV": 4.38, "stable_charges": [1, 0], "further_charges_may_be_stable": true, "transition_levels": [{"charges": "+1/0", "above_valence_band_eV": 3.46, "below_conduction_band_eV": 0.91}], "formation_energy_with_fermi_level_at_valence_band_top_eV": {"+1": -2.16, "0": 1.3}, "formation_energy_with_fermi_level_in_mid_gap_eV": 0.03, "growth_for_these_energies": {"favours_the_defect": "most", "chemical_potentials_from_elements_at_0_K_eV": {"F": -3.0, "O": -1.52}, "in_equilibrium_with": ["solid HfO₂ from the Materials Project", "solid HfF₄ from the Materials Project", "solid Mo₉O₂₆ from the Materials Project"]}, "unpaired_electrons": {"+1": 0, "0": 1}, "capture_of_a_carrier": {"charge_before": 0, "captures": "hole", "zero_phonon_line_eV": 3.46, "relaxation_energy_eV": 0.92, "mean_phonon_energy_meV": 80, "huang_rhys_factor": 11.6, "classical_barrier_to_nonradiative_capture_eV": 1.75, "emission_peak_if_radiative_eV": 2.54, "emission_width_at_300_K_eV": 0.67}}, "ground_state": {"method": "r²SCAN", "program": "our DFT code", "energy_above_hull_meV_per_atom": 0, "magnetic_order": "none"}, "notes_on_the_results": {"notes": ["Charges from +1 to −1 were calculated, in a supercell of 88 atoms whose images lie 10.8 Å apart. There, at one mean-value k-point, away from Γ, VASP relaxed eleven defect structures with PBEsol, and then, with r²SCAN, the best at each charge that the defect held. A relaxation stops, often at its first step in the second functional, once it is predicted to gain under 4 meV more in the first or 8 meV in the second, and that gain is counted. One that runs out of steps may have up to 50 meV left. The size correction (after Kumagai and Oba) uses a static permittivity of 10.8 to 15.3 by axis. Of three sites it is on the one that is lowest at a charge of +1, by 0.11 and 0.12 eV in PBEsol. Its other charges were started only there, and on another site its levels may differ. Of the four sites that O has, only three were calculated.", "Aligned by the mean electrostatic potential, HSE06's valence-band top lies 0.68 eV below r²SCAN's, and its conduction-band bottom 0.38 eV above r²SCAN's, whose gap is 3.31 eV with the supercell's settings. These values leave out spin–orbit coupling, which hardly changes the ground state's gap. Unless it is said below, a deep level stays put while those edges move, so its depth changes by that edge's shift.", "The formation energies and levels are from single points in our DFT code with r²SCAN, at the same k-point, on the structures that VASP relaxed: the perfect cell's and the defect's at charges of +1, 0 and −1. The elements' energies are our DFT code's too, as the chemical potentials are. The structures, the spins, the orbitals that decide which states count and the relaxation that follows a capture are VASP's. So are r²SCAN's own gap and band edges above, and the energy by which the perfect crystal traps a carrier, which therefore compares only roughly with the energies here.", "At a charge of +1, it has 1 Mo at 2.00 Å, 2 Hf at 2.28 to 2.46 Å and 1 O at 2.40 Å, where O had 1 Mo at 1.86 Å, 2 Hf at 2.22 to 2.29 Å and 1 O at 2.41 Å. At a charge of 0, with one unpaired electron and 73% of the atoms' spin on one Mo, it has 1 Mo at 2.08 Å, 2 Hf at 2.19 to 2.43 Å and 2 O at 2.47 Å, where O had 1 Mo at 1.86 Å, 2 Hf at 2.22 to 2.29 Å and 2 O at 2.41 to 2.53 Å.", "Where a closed shell's last filled and first empty orbitals lay close in energy and were at least partly localised, our DFT code relaxed it in r²SCAN both without spin and as a triplet. For the charge of −1, where they lay 0.20 eV apart, the triplet was then relaxed in VASP too, and there it lies 0.73 eV lower than the closed shell once the spread carriers have moved with the band edges (0.35 eV lower before), and so takes its place. No state with opposed spins and no net moment was sought.", "At a charge of 0 the defect can capture a hole from the valence-band top, which frees 3.46 eV. The atoms then move, by 2.4 amu^½ Å in mass-weighted distance, and give 0.92 eV to phonons, so the emission peaks at 2.54 eV. Of that relaxation, 0.27 eV is the correction for the cell's size, mostly for the ions' polarisation beyond it. The motion and its forces are only those within the cell. By the forces that set off that motion, the phonons' mean energy is 80 meV, and so the Huang–Rhys factor is 12. That makes the band 0.64 eV wide at half its height in the cold, and 0.67 eV at 300 K. The two states' parabolas cross 1.8 eV up, which is the classical barrier to capture without light. Any error in HSE06's gap passes into these energies. Stiff modes rule the phonons' mean energy, so the Huang–Rhys factor is a lower bound. The hole is taken from its band's edge, though by this method it first traps itself in this crystal, by 0.54 eV, which would lower the zero-phonon line by as much. In our tests in GaN, this method's emission peaks were 0.15 to 0.9 eV too low.", "At a charge of −1 the extra electrons spread widely from each of the search's usual starting structures that settled in PBEsol, whose conduction band lies too low. So four distorted starting structures were relaxed again at a k-point where that band lies 0.14 eV higher. None gave a settled structure with those electrons localised in the gap. The triplet at that charge comes from a separate test. A DX centre isn't ruled out.", "These further numbers aren't settled. A state at a charge of −1 isn't counted, since a carrier is too loosely held for this method to be trusted on its energy. If it is counted, then by r²SCAN's own states, at +1, 0 and −1, (0/−1) lies 0.02 eV below the conduction-band bottom. A carrier in a wide orbital is counted from its band edge there, and moves with it from r²SCAN to HSE06. The energy of so spread an electron depends on the cell. At its one k-point, the perfect crystal's lowest empty level lies 0.09 eV above the conduction-band bottom.", "F₂ and O₂ are taken as no richer than at 1000 K and 1 bar, and all else is at 0 K. With the Fermi level less than 2.16 eV above the valence-band top its energy is below zero, so it would form until it had pushed the Fermi level back.", "Another form of this crystal is 3 meV per atom lower, so this one may be unstable to a distortion that this supercell can't hold."]}, "run_times": {"this_property": ["Our DFT code, r²SCAN single point, 5 runs: from 14 s (22 atoms, 36 k-points) to 2.8 min (88 atoms, 1 k-point, spin-polarised) on 4 vCPUs, summing to 5.6 min.", "Our DFT code, HSE06 single point with band energies (22 atoms, 3×3×3 k-mesh, bands at 3 k-points): 88 s on 16 vCPUs (AMD EPYC).", "Our DFT code, r²SCAN single point with band energies (22 atoms, 75 k-points, bands at 4 k-points): 17 s on 4 vCPUs (AMD EPYC).", "Our DFT code, r²SCAN DFPT Γ-point phonons, permittivity and Born charges with their ground state (22 atoms, 36 k-points, further k-points of its own for the field's response): 57 s on 16 vCPUs (AMD EPYC).", "pydefect, finite-size charge corrections, 15 runs: 2 to 4 s each on 4 vCPUs (AMD EPYC), summing to 47 s.", "Our DFT code, r²SCAN relaxation of a supercell's atoms, to compare its spins, 2 runs (88 atoms, 1 k-point): 1.7 min (3 steps) and 9.4 min (spin-polarised, 8 steps) on 4 vCPUs (Intel Xeon).", "Its runs, timed or not, include those on the perfect crystal, and any on an element, but not those behind its hull of competing phases."]}}